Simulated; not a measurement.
{"formula": "Al2Se3", "space_group": "Cc", "property": "point defect", "of": {"defect": "interstitial Al"}, "method": {"name": "HSE06 supercell at one k-point, with the atoms held where r²SCAN left them after a search in PBEsol, and corrected for its size", "program": "VASP 6.6.1, with our DFT code for the band gap and the permittivities, and pydefect 0.10.1 for the correction"}, "notes": ["Charges from +3 to −3 were calculated, in a supercell of 50 atoms whose images lie 10.2 Å apart. There, at one mean-value k-point, away from Γ, VASP relaxed 20 defect structures with PBEsol, and then, with r²SCAN, the best at each charge that the defect held. A relaxation stops, often at its first step in the second functional, once it is predicted to gain under 4 meV more in the first or 8 meV in the second, and that gain is counted. One that runs out of steps may have up to 50 meV left. The size correction (after Kumagai and Oba) uses a static permittivity of 7.2 to 10.3 by axis.", "Only its likeliest places were calculated, so a lower one may have been missed. Only the nearest neighbours are listed, so longer bonds may be left out.", "The remaining notes are on the crystal's structure and ground state.", "The gap in r²SCAN is typically 20 to 30% too narrow, by our tests."], "caution": "Some of these results are doubtful; see the notes after them.", "values": {"host_band_gap_eV": 2.89, "stable_charges": [3, 1, -1], "further_charges_may_be_stable": true, "transition_levels": [{"charges": "+3/+1", "above_valence_band_eV": 1.28, "below_conduction_band_eV": 1.61}, {"charges": "+1/-1", "above_valence_band_eV": 2.4, "below_conduction_band_eV": 0.49}]}, "structure": {"cell": {"a": 11.824, "b": 6.78, "c": 7.392, "beta": 121.09}, "sites": [["Al", "4a", 0, 0.0657, 0], ["Al", "4a", 0.1589, 0.4035, 0.4879], ["Se", "4a", 0.0292, 0.4139, 0.1035], ["Se", "4a", 0.2021, 0.0889, 0.6288], ["Se", "4a", 0.3628, 0.4112, 0.1152]], "relaxed_in": "r²SCAN", "starting_structure": "a measured one from the Crystallography Open Database"}, "ground_state": {"method": "r²SCAN", "program": "our DFT code", "energy_above_hull_meV_per_atom": 0, "magnetic_order": "none"}, "notes_on_the_results": {"notes": ["VASP then ran HSE06 on seven of the defect's structures and on the perfect cell, with the atoms held. Those are the states that were stable in r²SCAN or might become so, and the hybrid hasn't tested any other charge. The valence-band top is the perfect cell's highest level, moved by r²SCAN's step from its k-point to the true top, and the gap of 2.9 eV is HSE06's by our DFT code.", "As the Fermi level rises through the gap, the defect's charge goes from +3 to +1, then −1. (+3/+1) lies 1.28 eV above the valence-band top and 1.61 eV below the conduction-band bottom. It takes more than one electron at once (negative U), and there the charge +2 lies 0.46 eV higher. (+1/−1) lies 2.40 eV above the valence-band top and 0.49 eV below the conduction-band bottom. It takes more than one electron at once, but there the charge 0 lies 0.07 eV higher, so near that a negative U isn't shown.", "At a charge of +3, it has 4 Se at 2.39 to 2.50 Å, and one Al atom has moved 1.1 Å away from it. At a charge of +1, it has 3 Se at 2.42 to 2.46 Å and 1 Al at 2.53 Å, and one Al atom has moved 0.7 Å off its site. At a charge of −1, it has 3 Se at 2.40 to 2.92 Å and 3 Al at 2.55 to 2.63 Å.", "Where this defect's charge is −3, an atom has left its site, or a carrier lies some way off, so the defect has no clear centre. The size correction's point charge is then put at whichever of several places, among the defect's parts, makes the correction largest. One point charge describes so extended a defect only roughly, so that energy and its levels are less sure.", "HSE06 often makes so wide a gap too narrow, by a few tenths of an eV or, in the widest, by over 2 eV, so levels may lie further from one edge or both than is given, and one just inside the true gap may be missed.", "At one or more charges, the potentials at the distant atoms, on which the correction for the supercell's size is aligned, disagree among themselves. So that correction is unusually uncertain there, and the values that it's likeliest to spoil aren't given."], "on_the_method": {"known_error": "This sort of defect wasn't checked systematically, but donors' levels deeper than 0.1 eV were 0.3 eV from measured ones on average, and anion vacancies' 0.5 eV."}}, "run_times": {"this_property": ["Our DFT code, r²SCAN single point (10 atoms, 36 k-points): 8 s on 4 vCPUs (AMD EPYC).", "Our DFT code, HSE06 single point with band energies (10 atoms, 36 k-points, bands at 5 k-points): 94 s on 16 vCPUs (AMD EPYC).", "Our DFT code, r²SCAN single point with band energies (10 atoms, 75 k-points, bands at 4 k-points): 13 s on 4 vCPUs (AMD EPYC).", "Our DFT code, r²SCAN DFPT Γ-point phonons, permittivity and Born charges with their ground state (10 atoms, 60 k-points, further k-points of its own for the field's response): 46 s on 16 vCPUs (AMD EPYC).", "pydefect, finite-size charge corrections, 30 runs: 2 to 3 s each on 4 vCPUs (AMD EPYC), summing to 70 s.", "Its runs, timed or not, include those on the perfect crystal, and the semilocal search for the defect's structures."]}}